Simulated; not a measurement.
{"formula": "ZnF2", "space_group": "P4_2/mnm", "property": "relaxed structure and ground state", "method": {"name": "PBE0", "program": "dft", "in_general": "The crystal is relaxed with density functional theory in a plane-wave PAW code, using PBE0, a hybrid functional with a quarter of exact exchange, with spin. DFT starts from a learned potential's guess (PET-MAD or PET-OMat) where that lies near the starting structure, and from the starting structure too where the guess goes far. A few collinear magnetic orders are tried wherever a moment survives, and the relaxation keeps the starting symmetry unless such an order lowers it. All this is at 0 K, for perfectly ordered crystals, without zero-point energy, spin–orbit coupling, a Hubbard U or long-range dispersion forces. Here r²SCAN relaxes each crystal first and searches its magnetic orders. PBE0 then relaxes it again on a coarser k-mesh, and its energy is corrected to the usual mesh by the change that r²SCAN shows between the two. In HSE06, where we tested it, that leaves an error of about 2 meV per atom in an insulator, and up to 20 in a metal. Where both functionals give a crystal no moments and a gap of over 0.15 eV, and r²SCAN shows that the coarser mesh displaces its structure, that is corrected in the same way."}, "values": {"volume_Å3_per_atom": 11.74, "density_g_per_cm3": 4.87, "formation_energy_eV_per_atom": -2.506, "band_gap_eV": 6.86, "least_direct_gap_eV": 6.91, "magnetic_order": "none"}, "structure": {"cell": {"a": 4.736, "c": 3.141}, "sites": [["Zn", "2a", 0, 0, 0], ["F", "4f", 0.304, 0.304, 0]], "relaxed_in": "PBE0", "starting_structure": "a measured one from the Crystallography Open Database", "before_relaxation": {"space_group": "P4_2/mnm", "cell": {"a": 4.704, "c": 3.134}, "sites": [["Zn", "2a", 0, 0, 0], ["F", "4f", 0.3035, 0.3035, 0]]}}, "measured": ["Measured at 293 K: a = 4.704 Å and c = 3.134 Å (O'Toole and Streltsov, Acta Crystallographica B, 2001; COD 2103615). The relaxed volume is 1.6% larger. In the measured cell, the relaxed fractional coordinates put every atom within 0.01 Å of its measured place."], "notes_on_the_results": {"notes": ["Relaxed ZnF₂: space group P4_2/mnm, 6 atoms in the primitive cell, 11.74 Å³ per atom, 4.87 g/cm³", "Neighbours: Zn has 6 F (2 at 2.04 and 4 at 2.05 Å) [ZnF₆ octahedron, angles 80 to 100°]. F has 3 Zn (1 at 2.04 and 2 at 2.05 Å). The shortest Zn–Zn distance is 3.14 Å.", "Formation energy: −2.506 eV per atom, from hcp Zn (space group P6_3/mmc) and F₂ molecules.", "Magnetism: no moments.", "r²SCAN had relaxed the crystal to 11.53 Å³ per atom.", "Band gap (PBE0): 6.86 eV, indirect, from R to Γ. The least direct gap is 6.91 eV, at Γ. On this structure r²SCAN's gap is 4.27 eV, and direct."]}, "run_times": {"this_calculation": ["r²SCAN single point, 4 runs (6 atoms): from 2 s (54 k-points) to 13 s (512 k-points) on 4 vCPUs (Intel Xeon), summing to 25 s.", "r²SCAN relaxation (6 atoms, 128 k-points, 4 steps): 5 s on 4 vCPUs (Intel Xeon).", "PBE0 relaxation (6 atoms, 54 k-points, 7 steps): 27 s on 16 vCPUs (Intel Xeon).", "r²SCAN single point with band energies, 2 runs (6 atoms, 128 k-points): 2 s (bands at 17 k-points) and 3 s (bands at 93 k-points) on 4 vCPUs (Intel Xeon).", "PBE0 single point with band energies (6 atoms, 64 k-points, bands at 1 k-point): 6 s on 16 vCPUs (Intel Xeon).", "Together these used 11 vCPU-minutes."]}}